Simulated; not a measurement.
{"formula": "Mn3Co3Ga2", "space_group": "Pmmm", "property": "surface energy and work function", "of": {"face": "(0 1 0)", "terminations": ["Mn3Co, with Co2Ga2 at 1.75 Å beneath it as cut", "Co2Ga2, with Mn3Co at 1.75 Å beneath it as cut"]}, "method": {"name": "r²SCAN on a slab", "program": "dft", "known_error": "In our r²SCAN tests on four faces of Fe and Ni, work functions were 0.25 to 1.0 eV too low, and Fe's mean surface energy matched measurement; other magnets' are untested."}, "notes": ["The slab was started in the crystal's magnetic order, and no other was tried at the face.", "The surface stress is rough: in our test on one face of a metal, it went from 0.8 to 1.9 N/m with the mesh and the thickness.", "The moments are sizes, for each element's outermost atoms, however deep those lie. Each is within a sphere whose radius is about 0.4 of its atom's shortest bond, so a change in that bond at the face changes the value by that alone.", "The cut breaks 20.6 Mn–Co (2.52 to 2.65 Å), 20.6 Mn–Ga (2.60 to 2.63 Å), 6.9 Co–Co (2.60 Å) and 6.9 Co–Ga (2.55 Å) bonds per nm², for the two new faces together.", "The slab's two sides differ, so its energy and stress are their means, and any pair of numbers is in the order of the terminations.", "The slab is bare and stoichiometric. A learned potential (PET-OMat) chose its cut and starting positions, from which r²SCAN relaxed it, with its middle held. A reconstruction may have been missed, and no other thickness was tried.", "The remaining notes are on the crystal's structure and ground state.", "r²SCAN puts the magnetic metals Cr, Fe and Co too low in energy beside many of their compounds, so one that has been made can seem unstable, most of all where that element is among its competing phases.", "r²SCAN can give a metal moments that are too large, or that the real one lacks, and can choose the wrong order.", "r²SCAN's large moments on Mn made several metals' volumes over 5% too large in our tests."], "caution": "The crystal's structure or ground state is in some doubt; see the notes after the results.", "structure": {"cell": {"a": 3.832, "b": 3.508, "c": 7.598}, "sites": [["Mn", "1a", 0, 0, 0], ["Mn", "2s", 0.5, 0, 0.2618], ["Co", "1c", 0, 0, 0.5], ["Co", "1f", 0.5, 0.5, 0], ["Co", "1h", 0.5, 0.5, 0.5], ["Ga", "2r", 0, 0.5, 0.2572]], "relaxed_in": "r²SCAN", "starting_structure": "a calculated one from the Alexandria database", "slab": {"atoms": 24, "thickness_A": 10.5, "surface_cell": {"a": 3.83, "b": 7.6, "gamma": 90.0}}}, "values": {"mean_surface_energy_J_per_m2": 1.95, "work_function_eV": [4.08, 4.23], "mean_tensile_surface_stress_averaged_over_directions_N_per_m": 1.4, "outer_atoms_move_out_from_slab_middle_A": [{"Mn": 0.05, "Co": -0.26}, {"Co": {"least": -0.29, "greatest": -0.14}, "Ga": -0.02}], "moment_within_spheres_of_topmost_atoms_μB": [{"Mn": 3.97, "Co": 1.66}, {"Mn": 3.24, "Co": 1.79}], "their_moment_within_spheres_in_the_crystal_μB": [{"Mn": 3.48, "Co": 1.7}, {"Mn": 3.48, "Co": 1.84}]}, "ground_state": {"method": "r²SCAN", "program": "dft", "energy_above_hull_meV_per_atom": 41, "magnetic_order": "ferromagnetic", "kind_of_order_is_decided_in_this_method": false}, "notes_on_the_results": {"notes": ["The remaining notes are on the crystal's structure and ground state.", "The crystal's relaxation moved far from the starting structure.", "The magnetic order is undecided, since the lowest states are too close to rank with confidence."]}, "run_times": {"this_property": ["The learned potential PET-OMat, first guess at the structure, which DFT may not use (8 atoms): 7 s on 4 vCPUs (Intel Xeon).", "The learned potential PET-OMat, screening and relaxations of candidate slabs, 3 runs (at most 96 atoms): from 23 s (1 face) to 1.9 min (12 faces) on 16 vCPUs (AMD EPYC), summing to 2.7 min.", "r²SCAN relaxation in a fixed cell (16 atoms, 110 k-points, spin-polarised, cell with vacuum, 5 steps): 2.2 min on 4 vCPUs (AMD EPYC 9R45).", "r²SCAN single point, 5 runs (spin-polarised): from 96 s (8 atoms, 2,176 k-points) to 4.4 min (24 atoms, 120 k-points, cell with vacuum) on 4 vCPUs (Intel Xeon), summing to 15 min.", "r²SCAN single point (24 atoms, 128 k-points, spin-polarised, cell with vacuum): 3.9 min on 16 vCPUs (Intel Xeon).", "r²SCAN relaxation in a fixed cell, 2 runs (24 atoms, spin-polarised, cell with vacuum, 5 steps): 3.0 min (55 k-points) and 4.6 min (50 k-points) on 4 vCPUs.", "Together these used 3.4 vCPU-hours.", "These runs were for 3 cuts of its faces together."]}}